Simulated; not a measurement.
{"formula": "WNi3Pd2", "space_group": "Cmmm", "property": "Bader charges", "method": {"name": "r²SCAN, with Bader's analysis of the density", "program": "our DFT code", "known_error": "In our tests on over 100 crystals, our DFT code's and VASP's mean charges of an element differed by 0.01 e in the median, and by about 0.3 e at most, in perchlorates, where our DFT code's match a calculation with all the electrons."}, "notes": ["Sites are numbered by element in the order of the structure's list, and are given only where an element's atoms differ by 0.05 e or more.", "A Bader charge is not an oxidation state: in a salt it's usually smaller, and in an alloy it also counts how the atoms share the space.", "Our own script averages the atoms' charges, and gives any maximum of the density on a bond between two like atoms of a non-metal or metalloid to those atoms.", "Electrons between the atoms, as in an electride, count as an atom's unless the density has a maximum there.", "The values leave out spin–orbit coupling."], "structure": {"cell": {"a": 3.791, "b": 11.234, "c": 3.6}, "sites": [["W", "2a", 0, 0, 0], ["Ni", "2c", 0.5, 0, 0.5], ["Ni", "4j", 0, 0.1586, 0.5], ["Pd", "4i", 0, 0.3382, 0]], "relaxed_in": "r²SCAN", "starting_structure": "a calculated one from the Alexandria database"}, "values": {"mean_charges_e": {"W": 0.98, "Ni": -0.04, "Pd": -0.43}, "charges_of_unlike_sites_e": {"Ni1": -0.1, "Ni2": -0.01}, "mean_basin_volumes_Å3": {"W": 13.4, "Ni": 11.0, "Pd": 15.1}}, "ground_state": {"method": "r²SCAN", "program": "our DFT code", "energy_above_hull_meV_per_atom": 87, "magnetic_order": "none"}, "run_times": {"this_property": ["Our DFT code, r²SCAN single point with Bader charges (6 atoms, 1,200 k-points): 39 s on 4 vCPUs (AMD EPYC)."]}}